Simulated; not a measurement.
{"formula": "Y2Rh3Ge", "space_group": "P6_3/mmc", "property": "electric field gradients and quadrupole couplings", "method": {"name": "r²SCAN", "program": "dft", "known_error": "In our tests on 74 crystals, 83 quadrupole couplings of various elements lay typically 10% from the measured ones, and within 25% four times in five, though small ones can be far off."}, "notes": ["The gradients are for atoms at rest. Vzz is the tensor's principal value of largest size. A coupling is the size of eQVzz/h, for the isotope's tabulated quadrupole moment Q (Stone, IAEA, INDC(NDS)-0833, 2021)."], "caution": "Some of these results are doubtful; see the notes after them.", "values": {"sites": {"Y": {"Vzz_1e21_V_per_m2": 2.7, "asymmetry": 0.0}, "Rh": {"Vzz_1e21_V_per_m2": -8.64, "asymmetry": 0.74}, "Ge": {"Vzz_1e21_V_per_m2": -4.66, "asymmetry": 0.0, "Vzz_axis": "along c", "isotope": "73Ge", "quadrupole_coupling_size_MHz": 22.1, "highest_NQR_line_MHz": 3.68}}}, "structure": {"cell": {"a": 5.538, "c": 7.975}, "sites": [["Y", "4f", "1/3", "2/3", 0.0608], ["Rh", "6h", 0.8313, 0.6626, 0.25], ["Ge", "2a", 0, 0, 0]], "relaxed_in": "r²SCAN", "starting_structure": "a calculated one from the Alexandria database"}, "ground_state": {"method": "r²SCAN", "program": "dft", "energy_above_hull_meV_per_atom": 27, "magnetic_order": "none"}, "notes_on_the_results": {"notes": ["By Löwdin's projections, Ge's p orbital along the axis of Vzz holds 0.98 electrons, and the two across it 0.96 each on average. These counts move charge from anions to cations, so they compare only between sites with like neighbours, and to about 0.03 electron. In our tests an imbalance of under 0.2 electron followed the gradient poorly.", "At Y and Rh, a coarser mesh of k-points may change the gradient by up to a quarter, or by 0.04 × 10²¹ V/m² where it is small.", "The remaining notes are on the crystal's structure and ground state.", "The crystal lies 27 meV per atom above another structure of this formula, one from the Materials Project in space group R-3m."]}, "run_times": {"this_property": ["r²SCAN single point with electric field gradients (12 atoms, 1,152 k-points): 13 s on 16 vCPUs (Intel Xeon).", "r²SCAN single point with electric field gradients (12 atoms, 567 k-points): 34 s on 4 vCPUs (Intel Xeon).", "r²SCAN single point (12 atoms, 567 k-points): 51 s on 4 vCPUs (Intel Xeon).", "Together these used 9.1 vCPU-minutes."]}}